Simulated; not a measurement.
{"formula": "Rb6SnCl8", "space_group": "R-3", "property": "orbital make-up of the electronic states", "method": {"name": "r²SCAN+rVV10, with Löwdin's projections of the states", "program": "our DFT code", "known_error": "In our tests on 61 crystals, our DFT code and VASP agreed within 0.05 eV on a centre and 1 point on a share nine times in ten, but another choice of orbitals often changes a share by 10 to 60% of itself, and typically moves a centre by 0.1 eV, or by 0.3 for an early metal's d and 0.7 for a metal's p."}, "notes": ["Our DFT code projects the states on free atoms' orbitals, made orthogonal by Löwdin's method, and our own script averages over energy, so counts and shares are approximate.", "A shell's centre is the mean energy of the middle 80% of its filled states, over all its element's atoms, and its marks are the means around their 10% and 90% points. Its count includes its share of the bonds, so a formally empty shell has one too.", "Energies are from the valence-band top, and states are counted down to −17 eV. A shell may have gaps between its marks, so its centre is a mean and needn't be a level. Weight in a distant band can pull a mark far out, and the centre too.", "The shares of the highest filled and the lowest empty state are means over any states that are degenerate with them. Those within 0.3 eV can differ, since a flatter band nearby can outweigh that state.", "The rest of the states lies in shells that aren't named, such as most elements' outer s, or in no orbital, as between the atoms. Most metals' empty p shells aren't projected on, so their neighbours' counts and shares take in part of that weight.", "These states are calculated without spin–orbit coupling, which would split Rb 4p and Sn 5p.", "The remaining notes are on the crystal's structure and ground state.", "The gap of a halide in r²SCAN+rVV10 is typically 25 to 35% too narrow, by our tests.", "With spin–orbit coupling a gap in r²SCAN+rVV10 is usually too narrow, so it needn't be nearer the real one than the gap without."], "structure": {"cell": {"a": 9.484, "c": 19.081}, "sites": [["Rb", "18f", 0.0161, 0.4047, 0.9197], ["Sn", "3a", 0, 0, 0], ["Cl", "6c", 0, 0, 0.3421], ["Cl", "18f", 0.0085, 0.2518, 0.0846]], "relaxed_in": "r²SCAN+rVV10", "starting_structure": "a calculated one from the Alexandria database"}, "values": {"filled_shells": {"Rb 4p": {"electrons_per_atom": 6.0, "centre_eV": -9.69, "lower_mark_eV": -9.9, "upper_mark_eV": -9.5}, "Sn 5s": {"electrons_per_atom": 1.9, "centre_eV": -4.35, "lower_mark_eV": -6.8, "upper_mark_eV": 0.0}, "Sn 5p": {"electrons_per_atom": 1.4, "centre_eV": null, "lower_mark_eV": null, "upper_mark_eV": -3.0}, "Cl 3p": {"electrons_per_atom": 5.7, "centre_eV": -1.91, "lower_mark_eV": -2.9, "upper_mark_eV": -1.2}}, "shares_within_0.3_eV_of_the_valence_band_top_percent": {"Cl 3p": 65, "Sn 5s": 31, "the rest": 4}, "shares_within_0.3_eV_of_the_conduction_band_bottom_percent": {"Sn 5p": 60, "Cl 3p": 14, "the rest": 25}, "shares_of_the_highest_filled_state_percent": {"Cl 3p": 65, "Sn 5s": 31, "the rest": 3}, "shares_of_the_lowest_empty_state_percent": {"Sn 5p": 49, "Cl 3p": 12, "the rest": 38}}, "ground_state": {"method": "r²SCAN+rVV10", "program": "our DFT code", "energy_above_hull_meV_per_atom": 35, "magnetic_order": "none"}, "notes_on_the_results": {"notes": ["Part of Sn 5p lies far down, among the s bands, which pull its lower mark down to −14.4 eV, and can pull its centre too, which comes out at −4.65 eV, so neither is given as a value.", "The highest energy at which Rb 4p holds most of the states is −9.46 eV, and the next band begins 3.35 eV above that."]}, "run_times": {"this_property": ["Our DFT code, r²SCAN+rVV10 single point with density of states (15 atoms, 4×4×4 k-mesh, 8×8×8 k-mesh for the density of states): 36 s on 16 vCPUs (Intel Xeon)."]}}